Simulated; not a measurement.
{"formula": "Ba2Bi", "space_group": "I4/mmm", "property": "orbital make-up of the electronic states", "method": {"name": "r²SCAN+rVV10, with Löwdin's projections of the states", "program": "our DFT code", "known_error": "In our tests on 61 crystals, our DFT code and VASP agreed within 0.05 eV on a centre and 1 point on a share nine times in ten, but another choice of orbitals often changes a share by 10 to 60% of itself, and typically moves a centre by 0.1 eV, or by 0.3 for an early metal's d and 0.7 for a metal's p."}, "notes": ["Our DFT code projects the states on free atoms' orbitals, made orthogonal by Löwdin's method, and our own script averages over energy, so counts and shares are approximate.", "A shell's centre is the mean energy of the middle 80% of its filled states, over all its element's atoms, and its marks are the means around their 10% and 90% points. Its count includes its share of the bonds, so a formally empty shell has one too.", "Energies are from the Fermi level, and states are counted down to −17 eV. A shell may have gaps between its marks, so its centre is a mean and needn't be a level. Weight in a distant band can pull a mark far out, and the centre too.", "Densities of states are of both spins, and are converged to about 5%, except beside narrow peaks and in dips. Those at the Fermi level are averaged over about 0.1 eV, so beside a steep edge they take in its tail.", "The rest of the states lies in shells that aren't named, such as most elements' outer s, or in no orbital, as between the atoms. Most metals' empty p shells aren't projected on, so their neighbours' counts and shares take in part of that weight.", "The empty d shell of Ba is projected on for the shares, and not for the counts.", "The d shell of Ba is wide enough to take in part of the neighbours' states, so its weight at the Fermi level can be too high.", "These states are calculated without spin–orbit coupling, which would split Ba 5p and Bi 6p."], "values": {"filled_shells": {"Ba 5p": {"electrons_per_atom": 6.0, "centre_eV": -14.7, "lower_mark_eV": -15.1, "upper_mark_eV": -14.2}, "Bi 6s": {"electrons_per_atom": 1.9, "centre_eV": -10.55, "lower_mark_eV": -10.8, "upper_mark_eV": -10.5}, "Bi 6p": {"electrons_per_atom": 4.9, "centre_eV": -2.09, "lower_mark_eV": -2.8, "upper_mark_eV": -1.5}}, "states_at_the_fermi_level_per_eV_per_atom": 0.41, "mean_states_per_eV_per_atom_in_ranges_from_the_fermi_level": {"−1.5 to 0 eV": 0.29, "−0.3 to 0 eV": 0.44, "0 to 0.3 eV": 0.63, "0 to 1.5 eV": 1.04}, "shares_at_the_fermi_level_percent": {"Ba 5d": 83, "Bi 6p": 3, "the rest": 13}, "states_at_the_fermi_level_per_eV_per_atom_of_its_element": {"Ba 5d": 0.51, "Bi 6s": 0.006, "Bi 6p": 0.041}}, "structure": {"cell": {"a": 5.265, "c": 19.186}, "sites": [["Ba", "4c", 0, 0.5, 0], ["Ba", "4e", 0, 0, 0.1796], ["Bi", "4e", 0, 0, 0.3656]], "relaxed_in": "r²SCAN+rVV10", "starting_structure": "a calculated one from the Materials Project"}, "ground_state": {"method": "r²SCAN+rVV10", "program": "our DFT code", "energy_above_hull_meV_per_atom": 20, "magnetic_order": "none"}, "notes_on_the_results": {"notes": ["Within 1.5 eV of the Fermi level the density of states, per eV and atom and averaged over about 0.1 eV, is highest (1.54) at +0.55 eV. Within 1.5 eV of the Fermi level it is lowest (0.15) at −0.90 eV."]}, "run_times": {"this_property": ["Our DFT code, r²SCAN+rVV10 single point with density of states, 2 runs (6 atoms, 7×7×7 k-mesh, 13×13×13 k-mesh for the density of states): 12 to 20 s each on 16 vCPUs (AMD EPYC).", "Of these, the runs added for the analysis of the shells (methods run: r²SCAN+rVV10) used 3.2 vCPU-minutes.", "Of these, the runs added for the analysis of the Fermi level (methods run: r²SCAN+rVV10) used 5.3 vCPU-minutes.", "A calculation may also rest on runs that weren't added for it."]}}